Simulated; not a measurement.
{"formula": "Cs4PdP2Se8", "space_group": "P2_1/c", "property": "band gap", "method": {"name": "HSE06, without phonons or spin–orbit coupling, but for the values that name the coupling", "program": "dft", "known_error": "In our tests on nine compounds of Pd, Pt or Ir without moments, none an oxide, fluoride or chloride, HSE06 missed the measured gap by 0.3 eV on average, either way."}, "notes": ["Coordinates of k are in the reciprocal axes of the conventional cell."], "structure": {"cell": {"a": 7.481, "b": 13.326, "c": 10.002, "beta": 91.68}, "sites": [["Cs", "4e", 0.2326, 0.1588, 0.5343], ["Cs", "4e", 0.317, 0.6327, 0.3186], ["Pd", "2a", 0, 0, 0], ["P", "4e", 0.265, 0.5807, 0.7436], ["Se", "4e", 0.0254, 0.6511, 0.64], ["Se", "4e", 0.1897, 0.0767, 0.1782], ["Se", "4e", 0.2616, 0.6067, 0.9566], ["Se", "4e", 0.4849, 0.1269, 0.8419]], "relaxed_in": "r²SCAN+rVV10", "starting_structure": "a calculated one from the Materials Project"}, "values": {"band_gap_eV": 2.32, "gap_type": "indirect", "valence_top_at": "Γ", "conduction_bottom_at": "zone-boundary point k = (0.5, 0, 0)", "least_direct_gap_eV": 2.38, "least_direct_gap_at": "Γ", "band_gap_with_spin_orbit_eV": 2.32}, "ground_state": {"method": "r²SCAN+rVV10", "program": "dft", "energy_above_hull_meV_per_atom": 0, "band_gap_eV": 1.58, "magnetic_order": "none"}, "notes_on_the_results": {"notes": ["Spin–orbit coupling doesn't change the gap in r²SCAN on this structure, and so is taken not to change HSE06's."]}, "run_times": {"this_property": ["HSE06 single point with band energies (30 atoms, 6 k-points, bands at 6 k-points): 46 s on 32 vCPUs (AMD EPYC).", "r²SCAN single point (30 atoms, 12 k-points): 22 s on 4 vCPUs (AMD EPYC).", "r²SCAN single point (30 atoms, 40 k-points): 24 s on 16 vCPUs (AMD EPYC).", "r²SCAN single point with band energies, 2 runs (30 atoms, 12 k-points): 16 s (bands at 10 k-points) and 28 s (bands at 35 k-points) on 16 vCPUs (AMD EPYC).", "r²SCAN+SOC single point with band energies (30 atoms, 12 k-points, with a search for the band edges over many further k-points): 51 s on 16 vCPUs (AMD EPYC).", "Together these used 58 vCPU-minutes.", "Of these, the runs added for a study of the band edges with spin–orbit coupling (methods run: r²SCAN, r²SCAN+SOC) used 33 vCPU-minutes.", "A calculation may also rest on runs that weren't added for it."]}}